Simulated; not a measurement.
{"formula": "CuInSiS4", "space_group": "I-4", "property": "phonon spectrum", "method": {"name": "harmonic phonons by finite displacements in r²SCAN", "program": "The DFT code for the forces and phonopy 4.13 for the interpolation, with our own scripts for the force constants and sums", "known_error": "In our tests of r²SCAN on insulators without moments, the highest optical frequency at Γ, without any longitudinal shift, was typically 1.3% from the measured one (91 crystals) and the entropy at 298 K 1.2% (62), with nine in ten within about 6 and 4%, but one soft polar mode was 30% too low."}, "notes": ["The force constants are from frozen waves at 4 distinct wavevectors, on a superlattice that is at least 11 Å across.", "The LO–TO splitting is from Born charges and ε∞ found by perturbation theory with r²SCAN.", "The optical frequencies at Γ are without the shift of the longitudinal modes.", "The sums over the modes are given whether or not the crystal survives to each temperature, and leave out anharmonicity and thermal expansion.", "An instability between the calculated wavevectors could be missed, as could a weak one to a uniform strain.", "The Debye temperature is that of a Debye spectrum with the same mean frequency, and can lie far from the usual one, which rests on the sound waves.", "The dispersion's lines are in the reciprocal axes of the conventional cell, and run from Γ up to the wave that doubles the primitive cell. A point with * is interpolated, which is least sure for the lowest branches, and can make a real mode imaginary. At ζ = 0 the longitudinal modes have their shift for that direction.", "Wavevectors q are in the reciprocal axes of the conventional cell.", "The remaining notes are on the crystal's structure and ground state.", "r²SCAN puts Cu's and Ag's filled d levels too high, so such a compound's gap is typically 0.6 to 1.1 eV too narrow, and can close."], "values": {"has_imaginary_modes": false, "highest_frequency_cm-1": 543, "optical_frequencies_at_gamma_cm-1": [85, 85, 89, 128, 128, 193, 214, 232, 232, 235, 295, 326, 326, 343, 393, 469, 521, 521], "highest_longitudinal_frequency_at_gamma_cm-1": 543, "frequencies_at_zone_boundary_cm-1": {"q = (1/2, 0, 1/2)": [51, 73, 77, 80, 92, 104, 118, 131, 206, 212, 222, 226, 235, 292, 323, 337, 344, 391, 480, 530, 538], "q = (1/2, 1/2, 0)": [59, 60, 75, 82, 85, 112, 118, 128, 203, 216, 218, 231, 236, 296, 322, 333, 340, 392, 485, 528, 541], "q = (0, 0, 1)": [69, 69, 76, 85, 85, 106, 130, 130, 201, 214, 223, 227, 227, 307, 328, 328, 335, 388, 510, 532, 532]}, "dispersion_cm-1": {"(ζ, 0, 0)": {"ζ = 0": [0, 0, 0, 85, 87, 89, 128, 133, 193, 215, 232, 234, 235, 295, 326, 341, 343, 393, 469, 521, 543], "ζ = 1/4*": [35, 45, 58, 81, 86, 92, 124, 132, 197, 212, 228, 230, 237, 293, 323, 341, 344, 392, 471, 524, 541], "ζ = 1/2*": [60, 73, 77, 79, 91, 99, 115, 133, 202, 213, 222, 227, 236, 293, 321, 337, 344, 391, 481, 530, 537], "ζ = 3/4*": [69, 73, 75, 86, 89, 102, 121, 133, 203, 216, 219, 227, 231, 302, 322, 330, 341, 389, 498, 532, 534], "ζ = 1": [69, 69, 76, 85, 85, 106, 130, 130, 201, 214, 223, 227, 227, 307, 328, 328, 335, 388, 510, 532, 532]}, "(ζ, ζ, 0)": {"ζ = 0": [0, 0, 0, 85, 87, 89, 128, 133, 193, 215, 232, 234, 235, 295, 326, 341, 343, 393, 469, 521, 543], "ζ = 1/8*": [27, 31, 44, 84, 87, 89, 127, 130, 196, 213, 231, 231, 236, 294, 326, 336, 347, 392, 470, 523, 541], "ζ = 1/4*": [47, 58, 73, 81, 85, 95, 123, 126, 201, 210, 227, 228, 238, 292, 323, 336, 346, 392, 475, 528, 538], "ζ = 3/8*": [56, 69, 74, 81, 85, 107, 119, 126, 204, 211, 223, 228, 238, 294, 321, 338, 340, 392, 482, 529, 539], "ζ = 1/2": [59, 60, 75, 82, 85, 112, 118, 128, 203, 216, 218, 231, 236, 296, 322, 333, 340, 392, 485, 528, 541]}, "(0, 0, ζ)": {"ζ = 0": [0, 0, 0, 85, 85, 92, 128, 128, 209, 215, 232, 232, 237, 295, 326, 326, 349, 393, 508, 521, 521], "ζ = 1/4*": [26, 26, 40, 85, 85, 91, 128, 128, 206, 216, 231, 231, 235, 297, 327, 327, 347, 392, 508, 522, 522], "ζ = 1/2*": [48, 48, 74, 86, 86, 86, 129, 129, 202, 216, 229, 229, 230, 301, 327, 327, 342, 390, 509, 526, 526], "ζ = 3/4*": [63, 63, 79, 86, 86, 98, 130, 130, 200, 215, 225, 227, 227, 305, 328, 328, 337, 388, 510, 530, 530], "ζ = 1": [69, 69, 76, 85, 85, 106, 130, 130, 201, 214, 223, 227, 227, 307, 328, 328, 335, 388, 510, 532, 532]}}, "density_of_states": {"bin_width_cm-1": 40, "percent_of_modes": [1, 13, 16, 8, 0, 23, 0, 5, 14, 5, 0, 1, 4, 10]}, "mean_frequency_cm-1": 241, "mean_frequency_by_element_cm-1": {"Cu": 113, "In": 122, "Si": 389, "S": 265}, "debye_temperature_of_the_mean_frequency_K": 462, "widest_gap_cm-1": 76, "branch_groups": [{"branches": 8, "range_cm-1": [0, 134], "kinetic_energy_percent": {"S": 34, "Cu": 30, "In": 30}}, {"branches": 5, "range_cm-1": [193, 238], "kinetic_energy_percent": {"S": 72, "Si": 12, "Cu": 11}}, {"branches": 1, "range_cm-1": [291, 307], "kinetic_energy_percent": {"S": 89}}, {"branches": 3, "range_cm-1": [318, 349], "kinetic_energy_percent": {"S": 89}}, {"branches": 1, "range_cm-1": [388, 393], "kinetic_energy_percent": {"S": 99}}, {"branches": 1, "range_cm-1": [469, 510], "kinetic_energy_percent": {"Si": 58, "S": 42}}, {"branches": 2, "range_cm-1": [521, 543], "kinetic_energy_percent": {"Si": 64, "S": 36}}], "zero_point_energy_meV_per_atom": 44.7, "vibrational_free_energy_meV_per_atom": {"50 K": 44, "100 K": 41, "200 K": 25, "298 K": 0, "600 K": -118, "1000 K": -331}, "vibrational_entropy_J_per_K_mol_atoms": {"50 K": 3.4, "100 K": 9.6, "200 K": 20.5, "298 K": 28.7, "600 K": 44.8, "1000 K": 57.3}, "isochoric_heat_capacity_J_per_K_mol_atoms": {"50 K": 6.1, "100 K": 12.2, "200 K": 19.0, "298 K": 21.7, "600 K": 24.0, "1000 K": 24.6}, "isochoric_specific_heat_at_298_K_J_per_g_K": 0.454, "mean_on_site_force_constant_N_per_m": {"Cu": 61, "In": 154, "Si": 299, "S": 162}, "rms_displacement_along_one_axis_at_298_K_Å": {"Cu": 0.127, "In": 0.104, "Si": 0.093, "S": 0.104}, "rms_displacement_along_one_axis_at_0_K_Å": {"Cu": 0.054, "In": 0.041, "Si": 0.049, "S": 0.053}, "rms_displacement_by_axis_at_298_K_Å": {"Cu": {"c": 0.126, "perpendicular to c": 0.128}, "In": {"c": 0.113, "perpendicular to c": 0.1}, "Si": {"c": 0.089, "perpendicular to c": 0.095}, "S": {"c": 0.11, "perpendicular to c": 0.102}}}, "structure": {"cell": {"a": 5.597, "c": 9.74}, "sites": [["Cu", "2a", 0, 0, 0], ["In", "2b", 0, 0, 0.5], ["Si", "2c", 0, 0.5, 0.25], ["S", "8g", 0.2167, 0.2547, 0.1375]], "relaxed_in": "r²SCAN", "starting_structure": "a calculated one, made by putting other elements into a structure from the Materials Project or the Crystallography Open Database and relaxing it with the learned potential PET-OMat"}, "ground_state": {"method": "r²SCAN", "program": "dft", "energy_above_hull_meV_per_atom": 0, "magnetic_order": "none"}, "notes_on_the_results": {"notes": ["The zone's boundary is listed only where a wave doubles the cell. The softest mode there has 46% of its kinetic energy on In, 28% on S and 19% on Cu. In moves furthest."]}, "run_times": {"this_property": ["r²SCAN single point, 13 runs (7 atoms, 6×6×6 k-mesh): 16 to 29 s each on 4 vCPUs (AMD EPYC), summing to 5.2 min.", "r²SCAN single point, 38 runs (14 atoms, 108 k-points): 10 to 16 s each on 16 vCPUs (AMD EPYC), summing to 7.8 min.", "r²SCAN DFPT permittivity and Born charges with their ground state (7 atoms, 5×5×5 k-mesh, further k-points of its own for the field's response): 12 s on 16 vCPUs (AMD EPYC).", "phonopy, phonon spectrum and thermal properties from given force constants (7 atoms): 2 s on 4 vCPUs (AMD EPYC).", "phonopy, phonon density of states from given force constants (7 atoms): 2 s on 4 vCPUs (AMD EPYC).", "phonopy, phonon dispersion from given force constants (7 atoms): 2 s on 4 vCPUs (AMD EPYC).", "Together these used 2.5 vCPU-hours."]}}